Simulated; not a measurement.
{"formula": "Cs2CrO4", "space_group": "Pnma", "property": "band gap under pressure", "method": {"name": "r²SCAN, from cells of slightly less and more volume with the shape and atoms relaxed, at 0 K", "program": "dft", "known_error": "In our tests of r²SCAN on nine mostly stiff crystals without moments, the gap's dE/d ln V was on average 1.0 eV from the measured one and its dE/dP 7 meV per GPa, though a soft crystal's error per GPa can be many times that."}, "notes": ["The remaining notes are on the crystal's structure and ground state.", "In a chromate or an alkali metal's vanadate, the gap in r²SCAN can be too wide, as four were by 15 to 23% in our tests."], "caution": "Some of these results are doubtful; see the notes after them.", "values": {"gap_slope_with_pressure_meV_per_GPa": 6.1, "gap_slope_with_log_volume_eV": -0.15, "least_direct_gap_slope_with_log_volume_eV": -0.36, "hydrostatic_bulk_modulus_GPa": 25.4}, "structure": {"cell": {"a": 8.452, "b": 6.295, "c": 11.216}, "sites": [["Cs", "4c", 0.0153, 0.25, 0.1949], ["Cs", "4c", 0.3315, 0.25, 0.9101], ["Cr", "4c", 0.2647, 0.25, 0.5799], ["O", "4c", 0.208, 0.25, 0.4393], ["O", "4c", 0.4583, 0.25, 0.5876], ["O", "8d", 0.1948, 0.0361, 0.6455]], "relaxed_in": "r²SCAN", "starting_structure": "a measured one from the Crystallography Open Database"}, "ground_state": {"method": "r²SCAN", "program": "dft", "energy_above_hull_meV_per_atom": 0, "band_gap_eV": 3.49, "magnetic_order": "none"}, "notes_on_the_results": {"notes": ["With 2% less and more volume (steps of 0.02 in ln V), and the shape and atoms relaxed, the pressure changes by +0.54 and −0.48 GPa, which is a bulk modulus of 25.4 GPa. Each 1% of volume changes a by 0.30%, b by 0.33% and c by 0.37%.", "The r²SCAN gap changes by +3 meV when squeezed and by −3 meV when stretched, so dE/d ln V is −0.15 eV and dE/dP is 6.1 meV per GPa.", "The least direct gap changes by +7 meV when squeezed and by −7 meV when stretched, so its dE/d ln V is −0.36 eV and its dE/dP is 14.1 meV per GPa.", "A slope of under 1 eV in the volume is within the method's error, so even its sign is unsure."]}, "run_times": {"this_property": ["r²SCAN relaxation in a fixed cell, 8 runs (28 atoms, 72 k-points): from 23 s (2 steps) to 48 s (4 steps) on 16 vCPUs (Intel Xeon), summing to 4.4 min.", "r²SCAN single point with band energies, 3 runs (28 atoms, bands at 35 k-points): from 18 s to 26 s (both of those: 16 k-points) on 16 vCPUs (Intel Xeon), summing to 68 s.", "Together these used 88 vCPU-minutes."]}}